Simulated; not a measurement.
{"material": "amorphous SiO₂/largely crystalline HfO₂ with an oxide layer of 75% Tc and 25% Ge", "family": "dipole layers between amorphous silica and largely crystalline hafnia", "design": {"dopant": "Ge", "codopant": "Tc", "share": 75}, "added_cations_1e14_per_cm2": {"Ge": 1.81, "Tc": 5.44}, "method": "Learned potentials made this structure. NEP89 quenched the two films, and PET-MAD relaxed them, and then, with every mass set to 25 u, melted the middle of the stack at 5000 K, held it at 3200 K for 4.5 ps, cooled it to 1400 K in 9 ps and then to 100 K, and relaxed it. r²SCAN at 500 eV (PAW, Γ point, dipole correction) then relaxed it for up to 12 steps, towards 0.12 eV/Å. Atoms tagged 0 stayed where the potentials put them, and those tagged 2 moved as one body. The undoped stacks' and crystalline oxides' values were calculated beforehand in the DFT code, with the same PAW files. A threshold shift is the vacuum step of a blank, which is the same stack with a layer of HfO₂, less this stack's. In trials with Tc alone, no chain of bonds joined the silica to the hafnia in 8 of 11 cells. The shift of such a cell is that of two separate faces with the oxide between them, and not of a bonded gate stack.", "check_against_measurements": "This method missed its check: for six elements, differences between mean shifts were 0.32 V off, where 0.25 was allowed and predicting no change gives 0.44. That supports a large change's direction, and not its size. The other quantities are unchecked. No measured shift was compared for Ge. No measured shift was compared for Tc.", "limits": "There is no silicon channel, gate metal or fixed charge, and the layer was put at the interface by hand. The potentials have no explicit long-range electrostatics. PET-MAD's energies favour large dipoles more than r²SCAN's do, so it probably exaggerates differences between layers. The slab's free faces can set its gap. The melt's height is fixed by an assumed volume for each oxide, which the added thickness mostly repeats.", "note": "This is one small glass. Its step scatters from glass to glass by 0.6 to 1.2 V, depending on the layer, so only the mean of many is a prediction. A state's shares are as the DFT code divides it among the atoms, and another division would give other shares.", "zero_of_the_shifts": "The blank only adds HfO₂ to HfO₂, which should shift nothing, yet its vacuum step lies 0.26 ± 0.05 V from that of the stack with no layer, for an unknown cause. So the zero of these shifts is unsure by about that much, and those from the blank were mostly more negative than the measured ones.", "r2SCAN": {"vacuum_step_hafnia_less_silica_eV": -1.323, "slab_gap_eV": 0.873, "highest_filled_state_shares": {"O": 0.95, "Si": 0.0, "Hf": 0.05, "Tc": 0.0, "Ge": 0.0}, "lowest_empty_state_shares": {"O": 0.45, "Si": 0.0, "Hf": 0.03, "Tc": 0.52, "Ge": 0.0}, "threshold_shift_V": 0.296, "largest_force_left_eV_per_angstrom": 0.091, "dopants": {"Ge": {"effective_coordination_number": 4.45, "oxygen_bond_angstrom": 1.784, "share_of_its_oxygens_on_Si": 0.33, "share_of_its_oxygens_on_Hf": 0.67}, "Tc": {"effective_coordination_number": 3.96, "oxygen_bond_angstrom": 1.733, "share_of_its_oxygens_on_Si": 0.04, "share_of_its_oxygens_on_Hf": 0.48}}, "Si_O_Si_bridges": 46, "oxygens_on_one_Si": 4, "O_O_bonds": 0}, "structure_from_the_learned_potentials": {"cell_angstrom": [10.5, 10.5, 32.0], "elements": "O Si O Si O O O O O O Si O Si O O O O Si O Si O O O Si O O Si O O O O Si Si Si O O Si O Si O O O O O O O Si Si Si O Si O Si Si O Si O O O O Si O Si Si O O O O O O Si O O Hf O O O O O O O Hf O O Hf O O Hf Hf Hf Hf O O O O O Hf O O O O O Hf O Hf Hf Hf O Hf O Hf Hf O O O Hf O Hf Hf O O O O Hf O O O O O O Hf O O Hf O O Hf O O Hf Hf O O O Tc O O Tc Ge O Tc Ge O O O O O O O O Tc O O O Tc O Tc O O O O O O O O O O", "tags": "100011000101101101011011100110011111000111001110001001111000010000000100112112122211122211122211212112212121122112112112212212222112221121122211111111111111111111111111111111111", "positions_angstrom": [[1.436, 3.882, 9.717], [8.499, 0.38, 6.673], [6.005, 5.307, 8.266], [9.253, 5.872, 7.208], [6.822, 1.728, 12.39], [6.658, 3.687, 10.438], [2.183, 1.842, 8.454], [8.112, 10.235, 8.116], [0.698, 2.908, 6.534], [6.142, 8.99, 9.531], [9.8, 2.844, 7.381], [9.49, 5.454, 10.822], [1.02, 2.307, 9.453], [5.594, 0.103, 7.647], [2.746, 3.227, 11.748], [9.148, 0.634, 11.854], [1.512, 9.627, 8.123], [6.456, 8.32, 10.976], [10.091, 1.973, 8.717], [9.235, 6.92, 10.136], [4.194, 3.954, 9.666], [7.318, 10.379, 5.661], [7.011, 0.869, 10.057], [2.856, 4.241, 10.482], [6.938, 9.554, 11.955], [7.854, 5.862, 6.376], [1.434, 7.113, 6.359], [0.884, 9.728, 12.076], [2.554, 8.541, 10.104], [1.994, 0.681, 6.094], [9.397, 4.352, 7.747], [1.416, 8.423, 11.294], [0.273, 0.712, 12.015], [1.667, 3.114, 12.973], [9.313, 5.952, 13.494], [5.111, 7.527, 11.507], [5.011, 2.874, 6.458], [5.503, 6.865, 6.158], [4.252, 7.87, 6.166], [7.805, 7.405, 10.769], [2.396, 7.72, 12.392], [0.954, 1.38, 10.725], [9.069, 6.907, 8.472], [4.816, 9.271, 5.45], [0.06, 7.762, 10.631], [3.034, 5.786, 10.919], [6.739, 3.306, 12.05], [2.5, 8.381, 8.514], [2.096, 2.129, 6.85], [8.59, 2.023, 6.651], [3.702, 6.795, 12.026], [5.71, 4.23, 5.877], [5.738, 3.947, 9.142], [9.502, 4.816, 12.306], [8.196, 3.888, 12.497], [7.528, 0.53, 11.583], [0.421, 4.132, 12.652], [1.685, 7.072, 7.978], [0.053, 6.23, 6.24], [9.991, 10.393, 6.367], [1.025, 9.971, 6.592], [5.471, 3.855, 12.86], [6.66, 10.376, 8.829], [6.28, 5.552, 6.664], [3.852, 8.416, 7.633], [5.303, 1.534, 5.576], [3.381, 3.003, 6.424], [5.571, 2.79, 8.003], [1.128, 8.597, 5.764], [0.913, 1.67, 13.191], [5.718, 0.02, 6.024], [2.946, 6.941, 5.673], [8.138, 0.445, 22.707], [10.334, 7.072, 19.409], [6.34, 9.274, 24.73], [9.325, 3.128, 21.553], [8.136, 7.286, 19.381], [6.337, 4.028, 24.731], [4.036, 6.015, 13.388], [8.09, 3.701, 26.542], [8.09, 8.953, 26.543], [4.588, 5.142, 25.025], [3.451, 4.956, 20.889], [1.074, 0.136, 22.933], [6.142, 1.28, 22.351], [9.838, 9.276, 24.727], [1.096, 1.259, 26.49], [8.088, 10.39, 25.017], [7.839, 4.366, 20.835], [2.817, 1.305, 22.431], [6.282, 6.784, 22.437], [9.842, 1.301, 24.536], [4.59, 1.259, 26.489], [2.836, 4.029, 24.732], [9.593, 9.954, 15.815], [1.256, 2.608, 22.221], [4.59, 10.389, 25.018], [4.454, 7.561, 22.195], [1.087, 3.699, 26.55], [9.524, 5.327, 20.164], [0.612, 0.416, 17.883], [6.339, 6.552, 24.54], [2.838, 7.805, 26.122], [7.24, 8.354, 21.854], [2.838, 2.552, 26.117], [6.934, 1.264, 18.537], [9.839, 2.555, 26.118], [4.255, 2.487, 21.68], [10.031, 1.501, 22.485], [1.084, 8.952, 26.544], [1.089, 5.14, 25.024], [0.558, 4.337, 21.216], [7.788, 4.375, 15.555], [2.841, 1.306, 24.53], [10.17, 0.276, 20.858], [2.854, 6.449, 22.29], [4.585, 3.699, 26.546], [2.653, 5.046, 19.021], [5.678, 3.916, 17.297], [9.842, 4.024, 24.731], [8.082, 1.262, 26.487], [1.253, 5.249, 22.897], [1.095, 6.512, 26.494], [1.088, 10.392, 25.016], [5.478, 7.971, 19.231], [2.843, 6.555, 24.537], [2.837, 9.28, 24.735], [9.838, 6.551, 24.54], [8.091, 6.511, 26.495], [6.511, 3.199, 21.972], [8.254, 9.684, 20.903], [6.337, 1.302, 24.531], [4.59, 8.949, 26.543], [6.34, 7.803, 26.122], [5.604, 10.374, 15.093], [7.846, 5.396, 22.686], [9.839, 7.808, 26.119], [4.608, 5.149, 22.981], [1.519, 8.658, 16.56], [6.337, 2.554, 26.115], [8.091, 5.141, 25.022], [4.589, 6.509, 26.499], [2.165, 6.319, 15.284], [4.539, 0.202, 22.902], [4.575, 10.084, 16.381], [1.32, 3.721, 19.525], [1.505, 8.698, 19.491], [2.298, 7.183, 16.708], [4.238, 4.399, 14.01], [1.107, 6.269, 17.848], [1.147, 9.461, 20.99], [4.931, 4.139, 21.546], [8.64, 1.304, 17.474], [5.334, 10.366, 17.958], [6.862, 6.782, 14.677], [6.034, 5.418, 20.78], [6.022, 2.07, 16.972], [8.126, 10.003, 18.913], [2.425, 0.21, 20.763], [3.999, 8.418, 16.214], [6.757, 7.419, 18.306], [6.975, 8.42, 16.973], [9.909, 8.548, 18.058], [4.116, 3.888, 18.423], [8.255, 5.913, 15.002], [2.665, 3.558, 14.184], [9.633, 10.256, 17.464], [3.566, 6.575, 17.838], [3.25, 0.594, 16.224], [6.645, 0.598, 20.574], [9.087, 6.663, 16.259], [1.472, 6.259, 20.494], [6.508, 5.793, 17.716], [4.87, 4.448, 15.591], [1.82, 8.343, 22.115], [9.962, 8.376, 20.952], [7.08, 3.237, 19.183]]}, "structure_after_r2SCAN": {"cell_angstrom": [10.5, 10.5, 32.0], "elements": "O Si O Si O O O O O O Si O Si O O O O Si O Si O O O Si O O Si O O O O Si Si Si O O Si O Si O O O O O O O Si Si Si O Si O Si Si O Si O O O O Si O Si Si O O O O O O Si O O Hf O O O O O O O Hf O O Hf O O Hf Hf Hf Hf O O O O O Hf O O O O O Hf O Hf Hf Hf O Hf O Hf Hf O O O Hf O Hf Hf O O O O Hf O O O O O O Hf O O Hf O O Hf O O Hf Hf O O O Tc O O Tc Ge O Tc Ge O O O O O O O O Tc O O O Tc O Tc O O O O O O O O O O", "tags": "100011000101101101011011100110011111000111001110001001111000010000000100112112122211122211122211212112212121122112112112212212222112221121122211111111111111111111111111111111111", "positions_angstrom": [[1.439, 3.901, 9.695], [8.499, 0.38, 6.673], [6.005, 5.307, 8.266], [9.253, 5.872, 7.208], [6.842, 1.764, 12.387], [6.647, 3.712, 10.452], [2.183, 1.842, 8.454], [8.112, 10.235, 8.116], [0.698, 2.908, 6.534], [6.152, 8.994, 9.525], [9.8, 2.844, 7.381], [9.488, 5.481, 10.818], [1.022, 2.324, 9.445], [5.594, 0.103, 7.647], [2.723, 3.309, 11.764], [9.154, 0.67, 11.84], [1.512, 9.627, 8.123], [6.461, 8.346, 10.976], [10.091, 1.973, 8.717], [9.23, 6.942, 10.13], [4.195, 3.954, 9.672], [7.318, 10.379, 5.661], [7.005, 0.884, 10.048], [2.851, 4.278, 10.464], [6.947, 9.584, 11.947], [7.854, 5.862, 6.376], [1.434, 7.113, 6.359], [0.887, 9.766, 12.064], [2.551, 8.568, 10.1], [1.994, 0.681, 6.094], [9.397, 4.352, 7.747], [1.4, 8.455, 11.279], [0.276, 0.751, 12.013], [1.641, 3.168, 12.982], [9.333, 6.06, 13.467], [5.103, 7.57, 11.487], [5.011, 2.874, 6.458], [5.503, 6.865, 6.158], [4.252, 7.87, 6.166], [7.805, 7.423, 10.774], [2.369, 7.735, 12.369], [0.966, 1.422, 10.732], [9.069, 6.907, 8.472], [4.816, 9.271, 5.45], [0.045, 7.801, 10.614], [3.031, 5.838, 10.849], [6.72, 3.342, 12.067], [2.5, 8.381, 8.514], [2.096, 2.129, 6.85], [8.59, 2.023, 6.651], [3.686, 6.839, 11.972], [5.71, 4.23, 5.877], [5.738, 3.947, 9.142], [9.475, 4.871, 12.312], [8.146, 3.987, 12.532], [7.534, 0.562, 11.572], [0.373, 4.158, 12.663], [1.685, 7.072, 7.978], [0.053, 6.23, 6.24], [9.991, 10.393, 6.367], [1.025, 9.971, 6.592], [5.442, 3.85, 12.89], [6.66, 10.376, 8.829], [6.28, 5.552, 6.664], [3.852, 8.416, 7.633], [5.303, 1.534, 5.576], [3.381, 3.003, 6.424], [5.571, 2.79, 8.003], [1.128, 8.597, 5.764], [0.913, 1.709, 13.19], [5.718, 0.02, 6.024], [2.946, 6.941, 5.673], [8.026, 0.808, 22.66], [10.28, 7.421, 19.304], [6.225, 9.667, 24.671], [9.212, 3.51, 21.513], [8.103, 7.638, 19.227], [6.223, 4.42, 24.672], [4.022, 6.048, 13.319], [7.976, 4.094, 26.483], [7.975, 9.346, 26.484], [4.473, 5.535, 24.966], [3.362, 5.341, 20.814], [0.97, 0.508, 22.866], [6.036, 1.665, 22.294], [9.724, 9.668, 24.667], [0.982, 1.652, 26.431], [7.974, 10.783, 24.958], [7.754, 4.776, 20.803], [2.704, 1.704, 22.391], [6.16, 7.172, 22.373], [9.727, 1.694, 24.476], [4.476, 1.652, 26.43], [2.721, 4.422, 24.673], [9.576, 10.407, 15.794], [1.141, 2.995, 22.198], [4.476, 10.782, 24.958], [4.346, 7.968, 22.157], [0.972, 4.092, 26.491], [9.435, 5.72, 20.116], [0.624, 0.85, 17.85], [6.224, 6.945, 24.481], [2.724, 8.198, 26.062], [7.176, 8.689, 21.731], [2.724, 2.945, 26.058], [6.925, 1.666, 18.5], [9.725, 2.948, 26.059], [4.143, 2.875, 21.636], [9.919, 1.877, 22.432], [0.97, 9.345, 26.485], [0.974, 5.533, 24.965], [0.453, 4.711, 21.172], [7.72, 4.674, 15.531], [2.727, 1.698, 24.47], [10.057, 0.661, 20.806], [2.754, 6.823, 22.223], [4.47, 4.092, 26.486], [2.558, 5.362, 18.95], [5.587, 4.252, 17.311], [9.727, 4.417, 24.672], [7.967, 1.655, 26.428], [1.155, 5.642, 22.84], [0.98, 6.905, 26.434], [0.973, 10.784, 24.957], [5.45, 8.341, 19.134], [2.729, 6.948, 24.478], [2.723, 9.673, 24.676], [9.724, 6.944, 24.481], [7.976, 6.904, 26.436], [6.402, 3.576, 21.902], [8.161, 10.075, 20.833], [6.222, 1.695, 24.472], [4.476, 9.342, 26.484], [6.225, 8.196, 26.063], [5.634, 10.705, 15.117], [7.737, 5.781, 22.628], [9.725, 8.2, 26.06], [4.503, 5.524, 22.913], [1.532, 9.05, 16.604], [6.222, 2.947, 26.056], [7.976, 5.534, 24.963], [4.474, 6.902, 26.44], [2.206, 6.767, 15.248], [4.421, 0.601, 22.829], [4.591, 10.464, 16.4], [1.204, 4.079, 19.487], [1.492, 9.062, 19.46], [2.344, 7.585, 16.692], [4.198, 4.461, 13.991], [1.079, 6.655, 17.793], [1.072, 9.828, 20.919], [4.84, 4.526, 21.469], [8.671, 1.755, 17.498], [5.32, 10.736, 17.985], [6.883, 7.069, 14.516], [5.94, 5.817, 20.716], [5.988, 2.415, 16.948], [8.104, 10.383, 18.845], [2.219, 0.666, 20.674], [4.011, 8.778, 16.292], [6.704, 7.777, 18.185], [6.931, 8.782, 16.857], [9.944, 8.967, 18.011], [4.023, 4.172, 18.434], [8.233, 6.175, 14.939], [2.623, 3.637, 14.199], [9.642, 10.692, 17.442], [3.559, 6.866, 17.815], [3.257, 0.954, 16.217], [6.592, 0.992, 20.52], [9.063, 6.968, 16.173], [1.384, 6.626, 20.433], [6.434, 6.156, 17.596], [4.787, 4.668, 15.576], [1.744, 8.734, 22.073], [9.907, 8.777, 20.852], [6.987, 3.634, 19.138]]}, "run_times": ["melt and quench of 2 cells with the learned potential PET-MAD, 64 runs (177 atoms): 2,318 to 9,558 s each on 4 vCPUs (AMD EPYC, Intel Xeon).", "r²SCAN relaxation, 124 runs (177 atoms): 171 to 2,116 s each on 16 vCPUs (AMD EPYC, Intel Xeon).", "HSE06 single point, 3 runs (177 atoms): 938 to 993 s each on 16 vCPUs (AMD EPYC)."]}